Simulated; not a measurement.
{"formula": "Y2Ta3Ge4", "space_group": "P2_1/c", "property": "relaxed structure and formation energy", "method": {"name": "r²SCAN", "program": "dft", "known_error": "On alloys and other crystals with few anions or none in our tests, it missed measured formation enthalpies by 0.05 eV per atom and volumes by 1.5% on average. Its competing phases and elements may have used any of our builds. Put on one zero, their energies agreed within 0.13 meV per atom in nine of ten, but about one magnetic run in fifty ended in another state."}, "notes": ["A learned potential took the relaxation's first steps, and DFT finished it. No distortion of lower symmetry was looked for, except any that an order of spins or orbitals brings, so the crystal may be unstable against one.", "The values with spin–orbit coupling rest on a further run, with no atom moved. All the others leave it out.", "The hull is built from a list of measured and predicted phases of these elements, in the same method. Most of those were relaxed by a learned potential and then loosely by DFT, which in a few left the potential's cell as it was.", "In our tests the cohesive energies of 22 transition metals missed by 0.4 eV per atom on average, and a compound carries its elements' errors in proportion.", "The states at the Fermi level are averaged over about 0.1 eV.", "A label such as Ta1 counts that element's sites, in the structure's order.", "The formation energy is relative to hcp Y (ferromagnetic in r²SCAN, unlike the real metal; the moments lower that metal by about 40 meV per Y atom), bcc Ta and diamond Ge.", "Our list of phases has no other structure of this formula, so none was compared."], "structure": {"cell": {"a": 7.128, "b": 7.121, "c": 7.002, "beta": 109.55}, "sites": [["Y", "4e", 0.3135, 0.1707, 0.4417], ["Ta", "2a", 0, 0, 0], ["Ta", "4e", 0.2436, 0.6746, 0.254], ["Ge", "4e", 0.0087, 0.1313, 0.634], ["Ge", "4e", 0.4148, 0.5382, 0.6428]], "relaxed_in": "r²SCAN", "before_relaxation": {"source": "a calculated one from the Alexandria database", "space_group": "P2_1/c", "cell": {"a": 7.16, "b": 7.158, "c": 7.039, "beta": 109.54}, "sites": [["Y", "4e", 0.3137, 0.1707, 0.4425], ["Ta", "2a", 0, 0, 0], ["Ta", "4e", 0.2442, 0.674, 0.2538], ["Ge", "4e", 0.0092, 0.1319, 0.6346], ["Ge", "4e", 0.4146, 0.5376, 0.6433]]}}, "values": {"formation_energy_eV_per_atom": -0.706, "energy_above_hull_meV_per_atom": 0, "cohesive_energy_eV_per_atom": 6.0, "band_gap_eV": 0.0, "states_at_fermi_level_per_eV_per_atom": 0.43, "unenhanced_sommerfeld_coefficient_mJ_per_K2_per_mol_of_atoms": 1.0, "density_g_per_cm3": 10.03, "volume_Å3_per_atom": 18.61, "magnetic_order": "none", "formation_energy_with_spin_orbit_eV_per_atom": -0.71, "band_gap_with_spin_orbit_eV": 0.0, "states_at_fermi_level_with_spin_orbit_per_eV_per_atom": 0.41, "dimensions_of_bonding": 3, "is_polar": false, "nearest_neighbours_Å": {"Ta–Ge": 2.59, "Y–Ge": 2.85}, "neighbours": {"Y": "7 Ge at 2.85 to 3.06 Å, 4 Ta at 3.35 to 3.44 Å and 3 Y (1 at 3.49 and 2 at 3.68 Å)", "Ta1": "6 Ge (2 at 2.75, 2 at 2.78 and 2 at 2.80 Å), 4 Ta (2 at 3.08 and 2 at 3.09 Å) and 4 Y (2 at 3.36 and 2 at 3.38 Å)", "Ta2": "6 Ge at 2.59 to 2.76 Å, 2 Ta at 3.08 and 3.09 Å and 2 Y at 3.35 and 3.44 Å", "Ge1": "5 Ta at 2.59 to 2.78 Å, 1 Ge at 2.62 Å and 3 Y (1 at 2.87, 1 at 2.93 and 1 at 3.06 Å)", "Ge2": "4 Ta at 2.63 to 2.80 Å, 1 Ge at 2.72 Å and 4 Y at 2.85 to 3.06 Å"}, "lowest_mixture_of_other_formulas": [{"formula": "Ta5Ge3", "space_group": "I4/mcm", "share_of_atoms": 0.533, "formation_energy_eV_per_atom": -0.418, "structure_is_from": "our own calculations"}, {"formula": "YGe", "space_group": "Cmcm", "share_of_atoms": 0.356, "formation_energy_eV_per_atom": -0.977, "structure_is_from": "the Materials Project"}, {"formula": "Y2Ge3", "space_group": "Fmmm", "share_of_atoms": 0.111, "formation_energy_eV_per_atom": -0.826, "structure_is_from": "our own calculations"}], "energy_above_that_mixture_meV_per_atom": -44}, "notes_on_the_results": {"notes": ["The relaxed crystal is itself among the listed phases, one from Alexandria.", "No lower state came from starting with parallel or opposed spins."]}, "run_times": {"relaxation_and_ground_state": ["The learned potential PET-MAD, first guess at the structure, which DFT may not use (18 atoms): 12 s on 4 vCPUs (Intel Xeon).", "r²SCAN single point, 6 runs (spin-polarised): from 11 s (18 atoms, 36 k-points) to 29 s (36 atoms, 60 k-points, light settings) on 16 vCPUs (AMD EPYC), summing to 2.1 min.", "r²SCAN single point, 7 runs (18 atoms): from 20 s (96 k-points, light settings) to 89 s (96 k-points, spin-polarised, light settings) on 4 vCPUs, summing to 5.8 min.", "r²SCAN relaxation (18 atoms, 126 k-points, 5 steps): 16 s on 16 vCPUs (AMD EPYC).", "r²SCAN single point with band energies (18 atoms, 150 k-points, bands at 220 k-points): 65 s on 4 vCPUs (Intel Xeon 6975P-C).", "r²SCAN single point with density of states (18 atoms, 48 k-points, 384-point k-mesh for the density of states): 33 s on 4 vCPUs (AMD EPYC 9R45).", "r²SCAN+SOC single point with density of states (18 atoms, 48 k-points, 384-point k-mesh for the density of states): 75 s on 16 vCPUs (AMD EPYC).", "Together these used 89 vCPU-minutes."]}}